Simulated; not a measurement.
{"film": "amorphous In–Ga–Zn oxide (In:Ga:Zn = 2:3:1)", "defect": "one H in an oxygen vacancy", "method": "Plane-wave PAW DFT in VASP 6.6.1, with the potentials In_d, Ga_d_GW, Zn, O and H, at 450 eV, in a periodic amorphous cell of about 72 metal atoms, made self-consistent at the one k-point (¼, ¼, ¼). Each run begins with a rough one in PBEsol, which in a charged cell gives a BRMIX warning, as it starts from neutral atoms. Every run is a single point at a structure that r²SCAN relaxed in our DFT code, in a cell that a learned potential had quenched. A defect's structure is a minimum from a search about one site. It needn't be the lowest there, nor its charge the stable one. The cell has one defect for about 100 O, and a uniform background cancels any charge. Its O are matched to the perfect film's by the least movement, which also names any vacant site, and a distance from the defect is from the nearest of that site and its H. r²SCAN and LAK are meta-GGAs, and HSE06 is a screened hybrid. A shift is a core electron's binding energy, as XPS sees it, less its element's mean in the perfect cell. An initial-state shift has no hole, and is that of the depth of r²SCAN's 1s level, for the metals too. A shift with the hole comes from the cost in total energy of taking an electron from one atom's O 1s, In 3d, Ga 2p or Zn 2p shell and out of the cell, while the valence electrons relax, without spin, and the atoms and the other core electrons are held. That cost less the 1s level's depth is set against its mean over eight O, or two atoms of that metal, drawn at random from the perfect cell, and the difference is added to the initial-state shift. A defect's cell is aligned with the perfect one on the levels of the half of the atoms that lie furthest from the defect. The atoms described are any hydroxyl's O, the nearest metal to any H on metal and, where electrons are trapped, the nearby metal or pair of metals whose spheres gain most s electrons in r²SCAN. Beside an H, those must also match the metals that hold the electrons in our DFT code. If that leaves no O or no metal, the most changed one is added, which is that within 4 Å whose 1s level the defect moves most, up or down. In, Ga and Zn count as bonded to O within 2.65, 2.35 and 2.5 Å, and to H within 2.45, 2.2 and 2.25, and H to O within 1.3.", "film's_making": "The film is modelled by 8 cubic, periodic and stoichiometric cells of 174 atoms, with no surface and no hydrogen of their own. A learned potential cooled each from a melt, at 10 K/ps from 1,900 to 700 K, at no pressure. r²SCAN relaxed the cells to zero pressure, though a cube keeps a shear stress of about 1 GPa, and aged them: it put a vacancy (neutral, and +2) or a proton at each O, or a hydride beside each metal atom, relaxed, undid that and relaxed again, and kept any form that was over 0.04 eV lower with no O–O or metal–metal bond. A wider search can still find lower ones. A sputtered or ALD film isn't made so, and its structure may differ.", "known_errors": "An initial-state shift can have the wrong sign beside a defect: in our first 450 or so defects, r²SCAN's hole added 0.4 to 1.0 eV at a hydroxyl, and took 0.3 to 1.0 eV from a metal with trapped electrons, 0.2 ± 0.1 from a hydride's metal and 0.1 ± 0.2 from an O beside a vacancy. Beside a charged defect that was alone, with no free carriers, the shifts would be roughly 0.2 eV higher for each positive charge and lower for each negative one, which can be 100% of them, and that isn't added. The few drawn atoms leave the zero of the shifts with a hole unsure by about 0.04 eV, or 8% of a shift of 0.5 eV. In five defects' cells, a cutoff of 600 eV or four k-points moved r²SCAN's shifts by at most 0.01 eV, or 2% of their mean size. Between gases, such shifts were within about 5% of those of PySCF with all electrons, though each metal had only two or three gases. No larger cell was tried, and no second code has repeated a film.", "lab_check": "Against hydroxyls' measured O 1s shifts in eight crystalline hydroxides and oxyhydroxides, r²SCAN's were 14% (0.16 eV) off on average, mostly too small, which passes our bar of 25%. LAK's and HSE06's were 12% off. In amorphous InGaZnO₄, ZnGa₂O₄ and ZnAl₂O₄, seven separations of O 1s from a metal's line, less the same in that metal's own oxide, were 92% (0.23 eV) off in r²SCAN, which misses that bar, though the sources themselves scatter by 0.1 to 0.3 eV. The shifts of metal–metal bonds in GaSe and InSe had the right sign and were 33% too small, but are too few for a test. No shift at a vacancy or a hydride was checked.", "series": "XPS shifts: single H atoms in oxygen vacancies in amorphous In–Ga–Zn oxide (In:Ga:Zn = 2:3:1)", "cell": {"name": "cell 4, site 168", "atoms_with_no_defect": "In24 Ga36 Zn12 O102", "side_Å": 13.04, "film's_density_g/cm³": 5.81}, "charge": "−1", "hydrogen_is": "H on metal", "metals_about_the_vacant_site_in_the_perfect_film": "In2Ga", "atoms_within_4_Å_of_the_defect_or_described_below,_by_their_numbers_in_this_cell,_xyz_in_Å": "the vacant site: -0.36 0.04 0.51; H 173: 0.00 0.00 0.00; In 21: 0.84 0.79 1.35; O 141: -0.38 -0.94 2.42; O 170: -1.76 1.38 1.71; Ga 30: 0.45 1.21 -1.88; In 7: -2.48 0.82 -0.18; Ga 50: -0.94 -2.18 1.04; O 126: -2.25 -1.42 -0.11; O 114: 1.25 2.11 -0.46; O 82: 0.86 -0.48 -2.50; O 72: -1.41 1.35 -1.86; O 140: 0.48 -2.72 0.02; Zn 61: 1.56 -1.99 -1.45; Zn 64: -1.96 0.04 3.12; O 100: 2.69 -0.03 1.94; O 148: 3.20 -1.41 -0.69; O 81: 1.40 2.10 2.85; Ga 54: -2.34 -3.64 2.39", "about_this_form": ["Its H is bonded as at charge +1, and metals nearby trap the two further electrons. Except in Ga-rich films with no In, such forms nearly always lie over their site's form at +1 in HSE06, even with the Fermi level at the conduction edge."], "atoms": [{"line": "O 1s of atom 141", "is": "the most changed O within 4 Å", "neighbours_(and_how_many_O_each_metal_has)": "Ga at 1.94 Å (3 O), Zn at 1.99 Å (4 O), In at 2.12 Å (5 O), In at 2.38 Å (4 O)", "from_the_defect_Å": 2.15, "in_the_perfect_film": "Ga at 1.91 Å (4 O), Ga at 1.95 Å (4 O), Zn at 2.13 Å (4 O), In at 2.42 Å (5 O)", "moved_from_there_Å": 1.43, "initial-state_shift_in_r²SCAN_eV": 0.3, "of_which_the_change_from_the_perfect_film_eV": -0.75, "shift_with_the_hole_eV": {"r²SCAN": 0.03, "LAK": 0.01, "HSE06": 0.03}}, {"line": "In 3d of atom 21", "is": "the nearest metal to an H on metal", "neighbours": "O at 2.07, 2.11, 2.27 and 2.38 Å; H at 1.78 Å; nearest metal Ga at 3.28 Å", "from_the_defect_Å": 1.65, "in_the_perfect_film": "O at 2.01, 2.02, 2.05 and 2.10 Å; nearest metal In at 3.23 Å", "moved_from_there_Å": 0.44, "initial-state_shift_in_r²SCAN_eV": -0.06, "of_which_the_change_from_the_perfect_film_eV": -0.04, "shift_with_the_hole_eV": {"r²SCAN": -0.22, "LAK": -0.23, "HSE06": -0.24}}, {"line": "Ga 2p of atom 54", "is": "a metal with a share of the trapped electrons", "neighbours": "O at 1.84, 1.90 and 1.91 Å; nearest metal Ga at 2.43 Å", "from_the_defect_Å": 4.59, "in_the_perfect_film": "O at 1.80, 1.87, 1.87 and 1.91 Å; nearest metal Ga at 3.13 Å", "moved_from_there_Å": 0.18, "s_electrons_gained_in_r²SCAN": 0.12, "initial-state_shift_in_r²SCAN_eV": -0.05, "of_which_the_change_from_the_perfect_film_eV": -0.42, "shift_with_the_hole_eV": {"r²SCAN": -0.4, "LAK": -0.46, "HSE06": -0.46}}, {"line": "Ga 2p of atom 50", "is": "a metal with a share of the trapped electrons", "neighbours": "O at 1.83, 1.91 and 1.94 Å; nearest metal Ga at 2.43 Å", "from_the_defect_Å": 2.36, "in_the_perfect_film": "O at 1.79, 1.82, 1.83 and 1.95 Å; nearest metal Ga at 3.13 Å", "moved_from_there_Å": 0.66, "s_electrons_gained_in_r²SCAN": 0.06, "initial-state_shift_in_r²SCAN_eV": 0.03, "of_which_the_change_from_the_perfect_film_eV": 0.16, "shift_with_the_hole_eV": {"r²SCAN": -0.31, "LAK": -0.39, "HSE06": -0.36}}], "other_atoms_within_4_Å": {"columns": "the atom (and its neighbours), its distance from the defect in Å, its initial-state shift in r²SCAN, and the change in that from the perfect film, in eV", "rows": ["O 170 (In2Zn) 2.28 0.28 0.65", "Ga 30 (4 O) 2.28 -0.12 -0.06", "In 7 (5 O, was 6 O) 2.36 0.16 0.34", "O 126 (InGa2) 2.47 0.07 0.36", "O 114 (InGa2) 2.49 0.05 -0.45", "O 82 (Ga2Zn) 2.69 -0.05 -0.09", "O 72 (InGaZn) 2.70 -0.20 0.15", "O 140 (GaZn2) 2.76 -0.38 -0.31", "Zn 61 (4 O) 2.91 -0.48 -0.08", "Zn 64 (4 O) 3.07 0.48 0.35", "O 100 (In2Ga) 3.32 -0.60 -0.34", "O 148 (GaZn2) 3.57 -0.83 -0.19", "O 81 (In3) 3.58 -0.59 -0.20"]}, "initial-state_shifts_in_r²SCAN_of_the_cell's_101_O": {"mean_change_from_the_perfect_film_of_the_10_within_4_Å_eV": -0.12, "greatest_eV": {"here": 0.85, "at_the_same_sites_in_the_perfect_film": 1.05}, "number_over_+0.8_eV": {"here": 1, "at_the_same_sites_in_the_perfect_film": 1}}, "rough_addition_to_the_shifts_beside_the_defect_if_it_were_alone,_with_no_background_or_free_carriers,_as_a_point_charge_in_the_film's_calculated_static_permittivity_eV": -0.2, "mean_seconds_for_one_hole_on_16_vCPUs,_with_the_last_two_starting_from_r²SCAN's_orbitals": {"the start in PBEsol": 275, "r²SCAN": 387, "LAK": 512, "HSE06": 2714}, "run_times": ["r²SCAN ground state, with core levels and field gradients, in VASP, 2 runs (174 atoms): 665 to 980 s each on 16 vCPUs (Intel Xeon).", "single points with a core hole in r²SCAN, then LAK, then HSE06, in VASP, 4 runs (174 atoms): 3,231 to 4,328 s each on 16 vCPUs (AMD EPYC, Intel Xeon).", "LAK ground state, with core levels and field gradients, in VASP (174 atoms): 861 s on 16 vCPUs (Intel Xeon).", "HSE06 ground state, with core levels and field gradients, in VASP (174 atoms): 4,352 s on 16 vCPUs (AMD EPYC)."]}